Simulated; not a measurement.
{"formula": "Ag2InAlO4", "space_group": "P-3m1", "property": "point defect", "of": {"defect": "In on Ag's site"}, "method": {"name": "HSE06 supercell at one k-point, with the atoms held where r²SCAN left them after a search in PBEsol, and corrected for its size", "program": "VASP 6.6.1, with our DFT code for the band gap and the permittivities, and pydefect 0.10.1 for the correction"}, "notes": ["Charges from +2 to 0 were calculated, in a supercell of 96 atoms whose images lie 10.6 Å apart. There, at one mean-value k-point, away from Γ, VASP relaxed ten defect structures with PBEsol, and then, with r²SCAN, the best at each charge that the defect held. A relaxation stops, often at its first step in the second functional, once it is predicted to gain under 4 meV more in the first or 8 meV in the second, and that gain is counted. One that runs out of steps may have up to 50 meV left. The size correction (after Kumagai and Oba) uses a static permittivity of 7.8 to 10.8 by axis.", "Only the nearest neighbours are listed, so longer bonds may be left out.", "The remaining notes are on the crystal's structure and ground state.", "r²SCAN puts Cu's and Ag's filled d levels too high, so such a compound's gap is typically 0.8 to 1.5 eV too narrow, and can close."], "caution": "Some of these results are doubtful; see the notes after them.", "structure": {"cell": {"a": 3.071, "c": 12.557}, "sites": [["Ag", "2d", "1/3", "2/3", 0.2604], ["In", "1a", 0, 0, 0], ["Al", "1b", 0, 0, 0.5], ["O", "2d", "1/3", "2/3", 0.094], ["O", "2d", "1/3", "2/3", 0.4279]], "relaxed_in": "r²SCAN", "starting_structure": "a calculated one from the Open Quantum Materials Database"}, "values": {"host_band_gap_eV": 2.04, "stable_charges": [2, 1, 0], "further_charges_may_be_stable": true, "transition_levels": [{"charges": "+2/+1", "above_valence_band_eV": 0.81, "below_conduction_band_eV": 1.24}, {"charges": "+1/0", "above_valence_band_eV": 1.2, "below_conduction_band_eV": 0.85}]}, "ground_state": {"method": "r²SCAN", "program": "our DFT code", "energy_above_hull_meV_per_atom": 96, "magnetic_order": "none"}, "notes_on_the_results": {"notes": ["VASP then ran HSE06 on three of the defect's structures and on the perfect cell, with the atoms held. Those are the states that were stable in r²SCAN or might become so, and the hybrid hasn't tested any other charge. The valence-band top is the perfect cell's highest level, moved by r²SCAN's step from its k-point to the true top, and the gap of 2.0 eV is HSE06's by our DFT code.", "As the Fermi level rises through the gap, the defect's charge goes from +2 to +1, then 0. (+2/+1) lies 0.81 eV above the valence-band top and 1.24 eV below the conduction-band bottom. (+1/0) lies 1.20 eV above the valence-band top and 0.85 eV below the conduction-band bottom. No negative state was found to be stable in the gap.", "Counting from the valence-band top, the study from r²SCAN's energies, in the same gap, has (+2/+1) at 0.94 eV; (+1/0) at 1.34 eV.", "At a charge of +2, it has 2 O at 2.02 Å, where Ag had 2 O at 2.10 Å. At a charge of +1, with one unpaired electron and 56% of the atoms' spin on one In and two O, it has 2 O at 2.11 to 2.14 Å, where Ag had 2 O at 2.10 Å. At a charge of 0, it has 2 O at 2.20 to 2.24 Å, where Ag had 2 O at 2.10 Å.", "No run was made at a negative charge, since the search stops where PBEsol shows no level of the defect's own for more electrons, so such a state isn't ruled out."], "on_the_method": {"known_error": "This sort of defect wasn't checked systematically, but donors' levels deeper than 0.1 eV were 0.3 eV from measured ones on average, and anion vacancies' 0.5 eV."}}, "run_times": {"this_property": ["Our DFT code, r²SCAN single point (8 atoms, 144 k-points): 8 s on 4 vCPUs (Intel Xeon).", "Our DFT code, HSE06 single point with band energies (8 atoms, 225 k-points, bands at 2 k-points): 27 s on 16 vCPUs (AMD EPYC).", "Our DFT code, r²SCAN single point with band energies (8 atoms, 225 k-points, bands at 4 k-points): 9 s on 4 vCPUs (Intel Xeon).", "Our DFT code, r²SCAN DFPT Γ-point phonons, permittivity and Born charges with their ground state (8 atoms, 225 k-points, further k-points of its own for the field's response): 31 s on 16 vCPUs (AMD EPYC).", "pydefect, finite-size charge corrections, 10 runs: 2 to 3 s each on 4 vCPUs, summing to 28 s.", "Its runs, timed or not, include those on the perfect crystal, and the semilocal search for the defect's structures."]}}